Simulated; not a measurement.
{"formula": "Ti3GaC", "space_group": "P2/m", "property": "optical response and colour of a metal", "method": {"name": "r²SCAN", "program": "dft", "known_error": "In our tests on 21 metals, its reflectance near 633 nm missed the measured one by 4 percentage points in the median, but by 19 to 28 in copper, TiN and AuAl₂, and in an earlier test by 38 in VN."}, "notes": ["The spectrum is that of independent particles, without local fields or spin–orbit coupling. The free electrons' damping isn't calculated, but taken as 0.1 eV. The transitions between bands are smeared by 0.1 eV, and their lifetimes, which would smooth peaks and dips, are left out.", "A reflectance is a flat surface's at normal incidence, and the colour is that of its mirror reflection in daylight. They and ε are means over polarisations. The film is free-standing and has that mean ε, and the sunlight is AM1.5G. The sphere is far smaller than the wavelength, and a value for a range is a mean over photon energy.", "The lowest plasmon is taken as the first energy at which ε₁ rises through zero with an ε₂ under 2, or under 5 if that zero is sharp. The strongest peak of energy loss can lie far higher. Over 8 eV ε₁ often grazes zero, so the plasmon can be many eV wide, and another zero could have counted. Its energy hasn't been tested against measurement."], "caution": "The crystal's structure or ground state is in some doubt; see the notes after the results.", "structure": {"cell": {"a": 3.057, "b": 4.124, "c": 5.754, "beta": 96.4}, "sites": [["Ti", "1a", 0, 0, 0], ["Ti", "2n", 0.448, 0.5, 0.7512], ["Ga", "1c", 0, 0, 0.5], ["C", "1b", 0, 0.5, 0]], "relaxed_in": "r²SCAN", "starting_structure": "a calculated one from the Alexandria database"}, "values": {"unscreened_plasma_energy_of_free_electrons_eV": 2.94, "least_unscreened_plasma_energy_over_polarisations_eV": 2.47, "polarisation_of_plasmon_and_onset": "in the direction in which the crystal conducts best", "lowest_plasmon_eV": 15.28, "interband_onset_eV": null, "reflectance_percent": {"450 nm": 49, "550 nm": 50, "633 nm": 51, "650 nm": 51}, "permittivity_at_633_nm": {"ε1": 6.6, "ε2": 22}, "interband_ε2": {"0.5 eV": 41, "0.75 eV": 24, "1 eV": 22, "1.25 eV": 21, "1.5 eV": 21, "2 eV": 22, "3 eV": 15, "5 eV": 11}, "colour_CIELAB": {"L*": 76, "a*": 0, "b*": 2, "C*": 2}, "sunlight_absorbed_by_an_opaque_piece_percent": 48, "daylight_through_a_10_nm_film_percent": 22, "width_of_hyperbolic_range_eV": 0.0, "absorption_of_a_small_sphere_in_water_um2_per_um3": {"400 to 700 nm": 13, "700 to 1350 nm": 5.0}, "mean_interband_ε2_from_800_to_2500_nm": 24}, "ground_state": {"method": "r²SCAN", "program": "dft", "energy_above_hull_meV_per_atom": 112, "magnetic_order": "none"}, "notes_on_the_results": {"notes": ["The free electrons' plasma energy is 2.94 eV (3.7 at 4° from a, 2.5 along b and 2.5 nearly perpendicular to the ab plane). The plasmon is given for light polarised in the direction in which the crystal conducts best. That polarisation's ε₁ first rises through zero at 1.07 eV, but with an ε₂ of 22 that is too damped to count as a plasmon. The lowest zero that is sharp, or has little loss, is the plasmon at 15.28 eV.", "Up to 8 eV, the mean ε₂ of the transitions between bands has a local peak of 12 at 5.8 eV. For light polarised in the direction in which the crystal conducts best, the ε₂ of the transitions between bands is already over 1 at 0.3 eV, the lowest energy that is looked at, so no onset is given. A clear window, in which it stays under 1 just above the plasmon, is looked for only where the plasmon lies under 5 eV.", "At 633 nm, depending on the polarisation, the reflectance runs from 48 to 54%, a contrast of 6 points.", "The absorption of a small sphere of it in water has no strong, clear peak between 0.5 and 5 eV, but rises to 44 μm² per μm³ by 5 eV. The sphere's plasmon needs ε₁ near −3.5 and a small ε₂.", "From 2.73 eV to 3.81 eV, ε₁ is negative for one polarisation and positive for another, and that is the widest of several such stretches. But to count as hyperbolic it has to be larger in size than ε₂ in both, and no such range is 0.05 eV wide. Within that stretch it comes nearest at 2.88 eV, where ε is −2.1 + 15i at 17° from a and 4.2 + 17i at 10° from c.", "The remaining notes are on the crystal's structure and ground state.", "The crystal lies 112 meV per atom above another structure of this formula, one from OQMD in space group Cmcm."]}, "run_times": {"this_property": ["r²SCAN single point with independent-particle optics (5 atoms, 840 k-points, 420-point k-mesh for the optics, 66 bands, k·p interpolation between the k-points): 52 s on 4 vCPUs (Intel Xeon)."]}}